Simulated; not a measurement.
{"series": "Quadrupole couplings: pairs of H in oxygen vacancies in amorphous In–Ga–Zn oxide (In:Ga:Zn = 10:1:1)", "what_changes": "the site", "about": "These values are gathered from the members' own records, and the series may have further members that aren't given here. A pair of members is compared in the methods that have both. The methods disagree on it if two put it in opposite orders, each by more than any stated margin, and it's otherwise too close to tell if one is within that margin. Signs are counted likewise. A percentage is null where the mean size is within the margin. Agreement between methods doesn't show that they're right.", "quantities": [{"quantity": "the size of ²H's C_Q at an H on metal at charge 0, in MHz", "methods_and_checks": ["Plane-wave PAW DFT in VASP 6.6.1, with the potentials In_d, Ga_d_GW, Zn, O and H, at 450 eV, in a periodic amorphous cell of about 72 metal atoms, made self-consistent at the one k-point (¼, ¼, ¼). Each run begins with a rough one in PBEsol, which in a charged cell gives a BRMIX warning, as it starts from neutral atoms. Every run is a single point at a structure that r²SCAN relaxed in our DFT code, in a cell that a learned potential had quenched. A defect's structure is a minimum from a search about one site. It needn't be the lowest there, nor its charge the stable one. The cell has one defect for about 100 O, and a uniform background cancels any charge. Its O are matched to the perfect film's by the least movement, which also names any vacant site, and a distance from the defect is from the nearest of that site and its H. r²SCAN and LAK are meta-GGAs, and HSE06 is a screened hybrid. A quadrupole coupling, as NMR sees it, is C_Q = eQV_zz/h, where V_zz is the largest principal value in size of the electric field gradient at the nucleus, with the atoms at rest and no spin. η is that tensor's asymmetry, from 0 to 1, and near 1 the sign of C_Q means little. Q is 2.85783 for ²H, −25.58 for ¹⁷O, 772 for ¹¹⁵In, 107 for ⁷¹Ga and 122 for ⁶⁷Zn, in mb (Pyykkö, Mol. Phys. 116, 1328, 2018), the last good to 8%. The cores are frozen, so their polarisation is left out. The atoms described are any H, any hydroxyl's O, the nearest metal to any H on metal and, where electrons are trapped, the nearby metal or pair of metals whose spheres gain most s electrons in r²SCAN. Beside an H, those must also match the metals that hold the electrons in our DFT code. If that leaves no O or no metal, the most changed one is added, which is that within 4 Å whose 1s level the defect moves most, up or down. In, Ga and Zn count as bonded to O within 2.65, 2.35 and 2.5 Å, and to H within 2.45, 2.2 and 2.25, and H to O within 1.3. Against PySCF's r²SCAN with all electrons in 11 small molecules, the gradients at In, Ga and Zn were on average 10 to 12% too small with the usual potentials, and 2 to 4% with semicore ones, which free the next s and p shells. With either they were about 4% too small at O, and 3% too large at H. In four cells of amorphous InGaZnO₄, semicore potentials raised In's by 10%, Ga's by 9% and Zn's by 4%. No value here is corrected for that. In five defects' cells with the usual potentials, a cutoff of 600 eV or four k-points moved an element's in r²SCAN by under 1% on average. No larger cell was tried, and no second code has repeated a film. Against seven measured couplings of Zn, Ga and O in crystalline oxides and hydroxides, r²SCAN's median miss was 20%, which misses our bar of 15%, LAK's 20% and HSE06's 18%. r²SCAN's were 20 to 26% too small at three Ga, 43% at the one Zn, and up to 17% too large at three O. With semicore potentials, which we tried afterwards, its median miss was 18%. We found none at In or H, or in a film."], "members": [{"member": "cell 1, site 141, H 176 (In3)", "r²SCAN": 0.027, "LAK": 0.029, "HSE06": 0.028}, {"member": "cell 1, site 141, H 177 (In2)", "r²SCAN": 0.074, "LAK": 0.077, "HSE06": 0.076}, {"member": "cell 2, site 77, H 176 (In2)", "r²SCAN": 0.041, "LAK": 0.042, "HSE06": 0.043}, {"member": "cell 2, site 77, H 177 (GaZn)", "r²SCAN": 0.068, "LAK": 0.07, "HSE06": 0.07}, {"member": "cell 3, site 150, H 176 (In2)", "r²SCAN": 0.061, "LAK": 0.064, "HSE06": 0.062}, {"member": "cell 3, site 150, H 177 (In2)", "r²SCAN": 0.036, "LAK": 0.038, "HSE06": 0.037}, {"member": "cell 4, site 117, H 176 (In2)", "r²SCAN": 0.05, "LAK": 0.052, "HSE06": 0.051}, {"member": "cell 4, site 117, H 177 (In2)", "r²SCAN": 0.048, "LAK": 0.05, "HSE06": 0.049}, {"member": "cell 5, site 176, H 176 (In2)", "r²SCAN": 0.072, "LAK": 0.075, "HSE06": 0.074}, {"member": "cell 5, site 176, H 177 (In2)", "r²SCAN": 0.037, "LAK": 0.039, "HSE06": 0.038}, {"member": "cell 6, site 122, H 176 (Ga2)", "note": "Its form leaves a lasting rearrangement of the film.", "r²SCAN": 0.084, "LAK": 0.088, "HSE06": 0.087}, {"member": "cell 6, site 122, H 177 (In2)", "note": "Its form leaves a lasting rearrangement of the film.", "r²SCAN": 0.062, "LAK": 0.064, "HSE06": 0.064}, {"member": "cell 7, site 116, H 176 (In)", "note": "Its form leaves a lasting rearrangement of the film.", "r²SCAN": 0.059, "LAK": 0.062, "HSE06": 0.059}, {"member": "cell 7, site 116, H 177 (InGa)", "note": "Its form leaves a lasting rearrangement of the film.", "r²SCAN": 0.07, "LAK": 0.073, "HSE06": 0.072}], "agreement": {"margin": 0.002, "all methods": {"on_each_member's_sign": {"agree": 14, "disagree": 0}, "on_each_pair's_order": {"agree": 83, "disagree": 0, "too_close_to_tell": 8}}, "LAK against r²SCAN": {"on_each_member's_sign": {"agree": 14, "disagree": 0}, "on_each_pair's_order": {"agree": 83, "disagree": 0, "too_close_to_tell": 8}, "mean_difference": 0.00243, "mean_absolute_difference_as_percent_of_the_mean_size": 4.3, "mean_absolute_difference_in_changes_between_members_as_percent_of_their_mean_size": 4.1}, "HSE06 against r²SCAN": {"on_each_member's_sign": {"agree": 14, "disagree": 0}, "on_each_pair's_order": {"agree": 84, "disagree": 0, "too_close_to_tell": 7}, "mean_difference": 0.0015, "mean_absolute_difference_as_percent_of_the_mean_size": 2.7, "mean_absolute_difference_in_changes_between_members_as_percent_of_their_mean_size": 4.1}}}, {"quantity": "the size of ²H's C_Q at an H on metal at charge +2, in MHz", "methods_and_checks": ["Plane-wave PAW DFT in VASP 6.6.1, with the potentials In_d, Ga_d_GW, Zn, O and H, at 450 eV, in a periodic amorphous cell of about 72 metal atoms, made self-consistent at the one k-point (¼, ¼, ¼). Each run begins with a rough one in PBEsol, which in a charged cell gives a BRMIX warning, as it starts from neutral atoms. Every run is a single point at a structure that r²SCAN relaxed in our DFT code, in a cell that a learned potential had quenched. A defect's structure is a minimum from a search about one site. It needn't be the lowest there, nor its charge the stable one. The cell has one defect for about 100 O, and a uniform background cancels any charge. Its O are matched to the perfect film's by the least movement, which also names any vacant site, and a distance from the defect is from the nearest of that site and its H. r²SCAN and LAK are meta-GGAs, and HSE06 is a screened hybrid. A quadrupole coupling, as NMR sees it, is C_Q = eQV_zz/h, where V_zz is the largest principal value in size of the electric field gradient at the nucleus, with the atoms at rest and no spin. η is that tensor's asymmetry, from 0 to 1, and near 1 the sign of C_Q means little. Q is 2.85783 for ²H, −25.58 for ¹⁷O, 772 for ¹¹⁵In, 107 for ⁷¹Ga and 122 for ⁶⁷Zn, in mb (Pyykkö, Mol. Phys. 116, 1328, 2018), the last good to 8%. The cores are frozen, so their polarisation is left out. The atoms described are any H, any hydroxyl's O, the nearest metal to any H on metal and, where electrons are trapped, the nearby metal or pair of metals whose spheres gain most s electrons in r²SCAN. Beside an H, those must also match the metals that hold the electrons in our DFT code. If that leaves no O or no metal, the most changed one is added, which is that within 4 Å whose 1s level the defect moves most, up or down. In, Ga and Zn count as bonded to O within 2.65, 2.35 and 2.5 Å, and to H within 2.45, 2.2 and 2.25, and H to O within 1.3. Against PySCF's r²SCAN with all electrons in 11 small molecules, the gradients at In, Ga and Zn were on average 10 to 12% too small with the usual potentials, and 2 to 4% with semicore ones, which free the next s and p shells. With either they were about 4% too small at O, and 3% too large at H. In four cells of amorphous InGaZnO₄, semicore potentials raised In's by 10%, Ga's by 9% and Zn's by 4%. No value here is corrected for that. In five defects' cells with the usual potentials, a cutoff of 600 eV or four k-points moved an element's in r²SCAN by under 1% on average. No larger cell was tried, and no second code has repeated a film. Against seven measured couplings of Zn, Ga and O in crystalline oxides and hydroxides, r²SCAN's median miss was 20%, which misses our bar of 15%, LAK's 20% and HSE06's 18%. r²SCAN's were 20 to 26% too small at three Ga, 43% at the one Zn, and up to 17% too large at three O. With semicore potentials, which we tried afterwards, its median miss was 18%. We found none at In or H, or in a film."], "members": [{"member": "cell 1, site 141, H 176 (In3)", "r²SCAN": 0.021, "LAK": 0.022, "HSE06": 0.023}, {"member": "cell 2, site 77, H 176 (In2)", "r²SCAN": 0.032, "LAK": 0.033, "HSE06": 0.033}, {"member": "cell 3, site 150, H 176 (In2)", "r²SCAN": 0.051, "LAK": 0.053, "HSE06": 0.053}, {"member": "cell 4, site 117, H 176 (In2)", "r²SCAN": 0.067, "LAK": 0.069, "HSE06": 0.068}, {"member": "cell 5, site 176, H 176 (InGa)", "r²SCAN": 0.074, "LAK": 0.077, "HSE06": 0.077}, {"member": "cell 6, site 122, H 176 (GaZn)", "r²SCAN": 0.064, "LAK": 0.067, "HSE06": 0.066}, {"member": "cell 7, site 116, H 176 (InGa)", "note": "Its form leaves a lasting rearrangement of the film.", "r²SCAN": 0.065, "LAK": 0.068, "HSE06": 0.066}], "agreement": {"margin": 0.002, "all methods": {"on_each_member's_sign": {"agree": 7, "disagree": 0}, "on_each_pair's_order": {"agree": 18, "disagree": 0, "too_close_to_tell": 3}}, "LAK against r²SCAN": {"on_each_member's_sign": {"agree": 7, "disagree": 0}, "on_each_pair's_order": {"agree": 18, "disagree": 0, "too_close_to_tell": 3}, "mean_difference": 0.00214, "mean_absolute_difference_as_percent_of_the_mean_size": 4.0, "mean_absolute_difference_in_changes_between_members_as_percent_of_their_mean_size": 4.5}, "HSE06 against r²SCAN": {"on_each_member's_sign": {"agree": 7, "disagree": 0}, "on_each_pair's_order": {"agree": 18, "disagree": 0, "too_close_to_tell": 3}, "mean_difference": 0.00171, "mean_absolute_difference_as_percent_of_the_mean_size": 3.2, "mean_absolute_difference_in_changes_between_members_as_percent_of_their_mean_size": 3.7}}}, {"quantity": "the size of ²H's C_Q at a hydroxyl's H at charge +2, in MHz", "methods_and_checks": ["Plane-wave PAW DFT in VASP 6.6.1, with the potentials In_d, Ga_d_GW, Zn, O and H, at 450 eV, in a periodic amorphous cell of about 72 metal atoms, made self-consistent at the one k-point (¼, ¼, ¼). Each run begins with a rough one in PBEsol, which in a charged cell gives a BRMIX warning, as it starts from neutral atoms. Every run is a single point at a structure that r²SCAN relaxed in our DFT code, in a cell that a learned potential had quenched. A defect's structure is a minimum from a search about one site. It needn't be the lowest there, nor its charge the stable one. The cell has one defect for about 100 O, and a uniform background cancels any charge. Its O are matched to the perfect film's by the least movement, which also names any vacant site, and a distance from the defect is from the nearest of that site and its H. r²SCAN and LAK are meta-GGAs, and HSE06 is a screened hybrid. A quadrupole coupling, as NMR sees it, is C_Q = eQV_zz/h, where V_zz is the largest principal value in size of the electric field gradient at the nucleus, with the atoms at rest and no spin. η is that tensor's asymmetry, from 0 to 1, and near 1 the sign of C_Q means little. Q is 2.85783 for ²H, −25.58 for ¹⁷O, 772 for ¹¹⁵In, 107 for ⁷¹Ga and 122 for ⁶⁷Zn, in mb (Pyykkö, Mol. Phys. 116, 1328, 2018), the last good to 8%. The cores are frozen, so their polarisation is left out. The atoms described are any H, any hydroxyl's O, the nearest metal to any H on metal and, where electrons are trapped, the nearby metal or pair of metals whose spheres gain most s electrons in r²SCAN. Beside an H, those must also match the metals that hold the electrons in our DFT code. If that leaves no O or no metal, the most changed one is added, which is that within 4 Å whose 1s level the defect moves most, up or down. In, Ga and Zn count as bonded to O within 2.65, 2.35 and 2.5 Å, and to H within 2.45, 2.2 and 2.25, and H to O within 1.3. Against PySCF's r²SCAN with all electrons in 11 small molecules, the gradients at In, Ga and Zn were on average 10 to 12% too small with the usual potentials, and 2 to 4% with semicore ones, which free the next s and p shells. With either they were about 4% too small at O, and 3% too large at H. In four cells of amorphous InGaZnO₄, semicore potentials raised In's by 10%, Ga's by 9% and Zn's by 4%. No value here is corrected for that. In five defects' cells with the usual potentials, a cutoff of 600 eV or four k-points moved an element's in r²SCAN by under 1% on average. No larger cell was tried, and no second code has repeated a film. Against seven measured couplings of Zn, Ga and O in crystalline oxides and hydroxides, r²SCAN's median miss was 20%, which misses our bar of 15%, LAK's 20% and HSE06's 18%. r²SCAN's were 20 to 26% too small at three Ga, 43% at the one Zn, and up to 17% too large at three O. With semicore potentials, which we tried afterwards, its median miss was 18%. We found none at In or H, or in a film."], "members": [{"member": "cell 1, site 141, H 177 (In3)", "r²SCAN": 0.301, "LAK": 0.301, "HSE06": 0.303}, {"member": "cell 2, site 77, H 177 (InZn2)", "r²SCAN": 0.207, "LAK": 0.205, "HSE06": 0.207}, {"member": "cell 3, site 150, H 177 (In2Ga)", "r²SCAN": 0.127, "LAK": 0.121, "HSE06": 0.126}, {"member": "cell 4, site 117, H 177 (In2)", "r²SCAN": 0.295, "LAK": 0.295, "HSE06": 0.296}, {"member": "cell 5, site 176, H 177 (In3)", "r²SCAN": 0.271, "LAK": 0.271, "HSE06": 0.272}, {"member": "cell 6, site 122, H 177 (In2Zn)", "r²SCAN": 0.297, "LAK": 0.298, "HSE06": 0.298}, {"member": "cell 7, site 116, H 177 (In2Zn)", "note": "Its form leaves a lasting rearrangement of the film.", "r²SCAN": 0.251, "LAK": 0.251, "HSE06": 0.252}], "agreement": {"margin": 0.002, "all methods": {"on_each_member's_sign": {"agree": 7, "disagree": 0}, "on_each_pair's_order": {"agree": 20, "disagree": 0, "too_close_to_tell": 1}}, "LAK against r²SCAN": {"on_each_member's_sign": {"agree": 7, "disagree": 0}, "on_each_pair's_order": {"agree": 20, "disagree": 0, "too_close_to_tell": 1}, "mean_difference": -0.001, "mean_absolute_difference_as_percent_of_the_mean_size": 0.5, "mean_absolute_difference_in_changes_between_members_as_percent_of_their_mean_size": 3.4}, "HSE06 against r²SCAN": {"on_each_member's_sign": {"agree": 7, "disagree": 0}, "on_each_pair's_order": {"agree": 20, "disagree": 0, "too_close_to_tell": 1}, "mean_difference": 0.000714, "mean_absolute_difference_as_percent_of_the_mean_size": 0.4, "mean_absolute_difference_in_changes_between_members_as_percent_of_their_mean_size": 1.5}}}, {"quantity": "the size of ¹¹⁵In's C_Q at the nearest metal to an H on metal at charge +2, in MHz", "methods_and_checks": ["Plane-wave PAW DFT in VASP 6.6.1, with the potentials In_d, Ga_d_GW, Zn, O and H, at 450 eV, in a periodic amorphous cell of about 72 metal atoms, made self-consistent at the one k-point (¼, ¼, ¼). Each run begins with a rough one in PBEsol, which in a charged cell gives a BRMIX warning, as it starts from neutral atoms. Every run is a single point at a structure that r²SCAN relaxed in our DFT code, in a cell that a learned potential had quenched. A defect's structure is a minimum from a search about one site. It needn't be the lowest there, nor its charge the stable one. The cell has one defect for about 100 O, and a uniform background cancels any charge. Its O are matched to the perfect film's by the least movement, which also names any vacant site, and a distance from the defect is from the nearest of that site and its H. r²SCAN and LAK are meta-GGAs, and HSE06 is a screened hybrid. A quadrupole coupling, as NMR sees it, is C_Q = eQV_zz/h, where V_zz is the largest principal value in size of the electric field gradient at the nucleus, with the atoms at rest and no spin. η is that tensor's asymmetry, from 0 to 1, and near 1 the sign of C_Q means little. Q is 2.85783 for ²H, −25.58 for ¹⁷O, 772 for ¹¹⁵In, 107 for ⁷¹Ga and 122 for ⁶⁷Zn, in mb (Pyykkö, Mol. Phys. 116, 1328, 2018), the last good to 8%. The cores are frozen, so their polarisation is left out. The atoms described are any H, any hydroxyl's O, the nearest metal to any H on metal and, where electrons are trapped, the nearby metal or pair of metals whose spheres gain most s electrons in r²SCAN. Beside an H, those must also match the metals that hold the electrons in our DFT code. If that leaves no O or no metal, the most changed one is added, which is that within 4 Å whose 1s level the defect moves most, up or down. In, Ga and Zn count as bonded to O within 2.65, 2.35 and 2.5 Å, and to H within 2.45, 2.2 and 2.25, and H to O within 1.3. Against PySCF's r²SCAN with all electrons in 11 small molecules, the gradients at In, Ga and Zn were on average 10 to 12% too small with the usual potentials, and 2 to 4% with semicore ones, which free the next s and p shells. With either they were about 4% too small at O, and 3% too large at H. In four cells of amorphous InGaZnO₄, semicore potentials raised In's by 10%, Ga's by 9% and Zn's by 4%. No value here is corrected for that. In five defects' cells with the usual potentials, a cutoff of 600 eV or four k-points moved an element's in r²SCAN by under 1% on average. No larger cell was tried, and no second code has repeated a film. Against seven measured couplings of Zn, Ga and O in crystalline oxides and hydroxides, r²SCAN's median miss was 20%, which misses our bar of 15%, LAK's 20% and HSE06's 18%. r²SCAN's were 20 to 26% too small at three Ga, 43% at the one Zn, and up to 17% too large at three O. With semicore potentials, which we tried afterwards, its median miss was 18%. We found none at In or H, or in a film."], "members": [{"member": "cell 1, site 141, In 12 (4 O and 1 H)", "r²SCAN": 211.0, "LAK": 210.0, "HSE06": 221.0}, {"member": "cell 2, site 77, In 6 (5 O and 1 H)", "r²SCAN": 130.0, "LAK": 130.0, "HSE06": 138.0}, {"member": "cell 3, site 150, In 13 (4 O and 1 H)", "r²SCAN": 286.0, "LAK": 286.0, "HSE06": 303.0}, {"member": "cell 4, site 117, In 59 (3 O and 1 H)", "r²SCAN": 62.0, "LAK": 62.0, "HSE06": 66.0}], "agreement": {"margin": 2.0, "all methods": {"on_each_member's_sign": {"agree": 4, "disagree": 0}, "on_each_pair's_order": {"agree": 6, "disagree": 0}}, "LAK against r²SCAN": {"on_each_member's_sign": {"agree": 4, "disagree": 0}, "on_each_pair's_order": {"agree": 6, "disagree": 0}, "mean_difference": -0.25, "mean_absolute_difference_as_percent_of_the_mean_size": 0.1, "mean_absolute_difference_in_changes_between_members_as_percent_of_their_mean_size": 0.4}, "HSE06 against r²SCAN": {"on_each_member's_sign": {"agree": 4, "disagree": 0}, "on_each_pair's_order": {"agree": 6, "disagree": 0}, "mean_difference": 9.75, "mean_absolute_difference_as_percent_of_the_mean_size": 5.7, "mean_absolute_difference_in_changes_between_members_as_percent_of_their_mean_size": 5.4}}}, {"quantity": "the size of ¹¹⁵In's C_Q at the nearest metal to an H on metal at charge 0, in MHz", "methods_and_checks": ["Plane-wave PAW DFT in VASP 6.6.1, with the potentials In_d, Ga_d_GW, Zn, O and H, at 450 eV, in a periodic amorphous cell of about 72 metal atoms, made self-consistent at the one k-point (¼, ¼, ¼). Each run begins with a rough one in PBEsol, which in a charged cell gives a BRMIX warning, as it starts from neutral atoms. Every run is a single point at a structure that r²SCAN relaxed in our DFT code, in a cell that a learned potential had quenched. A defect's structure is a minimum from a search about one site. It needn't be the lowest there, nor its charge the stable one. The cell has one defect for about 100 O, and a uniform background cancels any charge. Its O are matched to the perfect film's by the least movement, which also names any vacant site, and a distance from the defect is from the nearest of that site and its H. r²SCAN and LAK are meta-GGAs, and HSE06 is a screened hybrid. A quadrupole coupling, as NMR sees it, is C_Q = eQV_zz/h, where V_zz is the largest principal value in size of the electric field gradient at the nucleus, with the atoms at rest and no spin. η is that tensor's asymmetry, from 0 to 1, and near 1 the sign of C_Q means little. Q is 2.85783 for ²H, −25.58 for ¹⁷O, 772 for ¹¹⁵In, 107 for ⁷¹Ga and 122 for ⁶⁷Zn, in mb (Pyykkö, Mol. Phys. 116, 1328, 2018), the last good to 8%. The cores are frozen, so their polarisation is left out. The atoms described are any H, any hydroxyl's O, the nearest metal to any H on metal and, where electrons are trapped, the nearby metal or pair of metals whose spheres gain most s electrons in r²SCAN. Beside an H, those must also match the metals that hold the electrons in our DFT code. If that leaves no O or no metal, the most changed one is added, which is that within 4 Å whose 1s level the defect moves most, up or down. In, Ga and Zn count as bonded to O within 2.65, 2.35 and 2.5 Å, and to H within 2.45, 2.2 and 2.25, and H to O within 1.3. Against PySCF's r²SCAN with all electrons in 11 small molecules, the gradients at In, Ga and Zn were on average 10 to 12% too small with the usual potentials, and 2 to 4% with semicore ones, which free the next s and p shells. With either they were about 4% too small at O, and 3% too large at H. In four cells of amorphous InGaZnO₄, semicore potentials raised In's by 10%, Ga's by 9% and Zn's by 4%. No value here is corrected for that. In five defects' cells with the usual potentials, a cutoff of 600 eV or four k-points moved an element's in r²SCAN by under 1% on average. No larger cell was tried, and no second code has repeated a film. Against seven measured couplings of Zn, Ga and O in crystalline oxides and hydroxides, r²SCAN's median miss was 20%, which misses our bar of 15%, LAK's 20% and HSE06's 18%. r²SCAN's were 20 to 26% too small at three Ga, 43% at the one Zn, and up to 17% too large at three O. With semicore potentials, which we tried afterwards, its median miss was 18%. We found none at In or H, or in a film."], "members": [{"member": "cell 1, site 141, In 30 (5 O and 1 H)", "r²SCAN": 77.0, "LAK": 76.0, "HSE06": 82.0}, {"member": "cell 1, site 141, In 39 (5 O and 1 H)", "r²SCAN": 311.0, "LAK": 312.0, "HSE06": 323.0}, {"member": "cell 2, site 77, In 12 (4 O and 1 H)", "r²SCAN": 211.0, "LAK": 209.0, "HSE06": 219.0}, {"member": "cell 3, site 150, In 19 (5 O and 1 H)", "r²SCAN": 117.0, "LAK": 115.0, "HSE06": 123.0}, {"member": "cell 3, site 150, In 26 (4 O and 1 H)", "r²SCAN": 239.0, "LAK": 236.0, "HSE06": 249.0}, {"member": "cell 4, site 117, In 51 (5 O and 1 H)", "r²SCAN": 258.0, "LAK": 257.0, "HSE06": 268.0}, {"member": "cell 4, site 117, In 59 (3 O and 2 H)", "r²SCAN": 126.0, "LAK": 122.0, "HSE06": 131.0}, {"member": "cell 5, site 176, In 56 (4 O and 2 H)", "r²SCAN": 234.0, "LAK": 231.0, "HSE06": 248.0}, {"member": "cell 6, site 122, In 31 (5 O and 1 H)", "note": "Its form leaves a lasting rearrangement of the film.", "r²SCAN": 152.0, "LAK": 151.0, "HSE06": 159.0}, {"member": "cell 7, site 116, In 51 (4 O and 1 H)", "note": "Its form leaves a lasting rearrangement of the film.", "r²SCAN": 395.0, "LAK": 389.0, "HSE06": 410.0}], "agreement": {"margin": 2.0, "all methods": {"on_each_member's_sign": {"agree": 10, "disagree": 0}, "on_each_pair's_order": {"agree": 44, "disagree": 0, "too_close_to_tell": 1}}, "LAK against r²SCAN": {"on_each_member's_sign": {"agree": 10, "disagree": 0}, "on_each_pair's_order": {"agree": 45, "disagree": 0}, "mean_difference": -2.2, "mean_absolute_difference_as_percent_of_the_mean_size": 1.1, "mean_absolute_difference_in_changes_between_members_as_percent_of_their_mean_size": 1.9}, "HSE06 against r²SCAN": {"on_each_member's_sign": {"agree": 10, "disagree": 0}, "on_each_pair's_order": {"agree": 44, "disagree": 0, "too_close_to_tell": 1}, "mean_difference": 9.2, "mean_absolute_difference_as_percent_of_the_mean_size": 4.3, "mean_absolute_difference_in_changes_between_members_as_percent_of_their_mean_size": 3.8}}}, {"quantity": "the size of ¹⁷O's C_Q at a hydroxyl's O at charge +2, in MHz", "methods_and_checks": ["Plane-wave PAW DFT in VASP 6.6.1, with the potentials In_d, Ga_d_GW, Zn, O and H, at 450 eV, in a periodic amorphous cell of about 72 metal atoms, made self-consistent at the one k-point (¼, ¼, ¼). Each run begins with a rough one in PBEsol, which in a charged cell gives a BRMIX warning, as it starts from neutral atoms. Every run is a single point at a structure that r²SCAN relaxed in our DFT code, in a cell that a learned potential had quenched. A defect's structure is a minimum from a search about one site. It needn't be the lowest there, nor its charge the stable one. The cell has one defect for about 100 O, and a uniform background cancels any charge. Its O are matched to the perfect film's by the least movement, which also names any vacant site, and a distance from the defect is from the nearest of that site and its H. r²SCAN and LAK are meta-GGAs, and HSE06 is a screened hybrid. A quadrupole coupling, as NMR sees it, is C_Q = eQV_zz/h, where V_zz is the largest principal value in size of the electric field gradient at the nucleus, with the atoms at rest and no spin. η is that tensor's asymmetry, from 0 to 1, and near 1 the sign of C_Q means little. Q is 2.85783 for ²H, −25.58 for ¹⁷O, 772 for ¹¹⁵In, 107 for ⁷¹Ga and 122 for ⁶⁷Zn, in mb (Pyykkö, Mol. Phys. 116, 1328, 2018), the last good to 8%. The cores are frozen, so their polarisation is left out. The atoms described are any H, any hydroxyl's O, the nearest metal to any H on metal and, where electrons are trapped, the nearby metal or pair of metals whose spheres gain most s electrons in r²SCAN. Beside an H, those must also match the metals that hold the electrons in our DFT code. If that leaves no O or no metal, the most changed one is added, which is that within 4 Å whose 1s level the defect moves most, up or down. In, Ga and Zn count as bonded to O within 2.65, 2.35 and 2.5 Å, and to H within 2.45, 2.2 and 2.25, and H to O within 1.3. Against PySCF's r²SCAN with all electrons in 11 small molecules, the gradients at In, Ga and Zn were on average 10 to 12% too small with the usual potentials, and 2 to 4% with semicore ones, which free the next s and p shells. With either they were about 4% too small at O, and 3% too large at H. In four cells of amorphous InGaZnO₄, semicore potentials raised In's by 10%, Ga's by 9% and Zn's by 4%. No value here is corrected for that. In five defects' cells with the usual potentials, a cutoff of 600 eV or four k-points moved an element's in r²SCAN by under 1% on average. No larger cell was tried, and no second code has repeated a film. Against seven measured couplings of Zn, Ga and O in crystalline oxides and hydroxides, r²SCAN's median miss was 20%, which misses our bar of 15%, LAK's 20% and HSE06's 18%. r²SCAN's were 20 to 26% too small at three Ga, 43% at the one Zn, and up to 17% too large at three O. With semicore potentials, which we tried afterwards, its median miss was 18%. We found none at In or H, or in a film."], "members": [{"member": "cell 1, site 141, O 170 (In3)", "r²SCAN": 6.5, "LAK": 6.91, "HSE06": 6.4}, {"member": "cell 2, site 77, O 144 (InZn2)", "r²SCAN": 5.02, "LAK": 5.29, "HSE06": 5.07}, {"member": "cell 3, site 150, O 153 (In2Ga)", "r²SCAN": 2.39, "LAK": 2.51, "HSE06": 2.42}, {"member": "cell 4, site 117, O 83 (In2)", "r²SCAN": 6.86, "LAK": 7.06, "HSE06": 6.87}, {"member": "cell 5, site 176, O 84 (In3)", "r²SCAN": 6.09, "LAK": 6.39, "HSE06": 6.05}, {"member": "cell 6, site 122, O 106 (In2Zn)", "r²SCAN": 6.65, "LAK": 6.96, "HSE06": 6.62}, {"member": "cell 7, site 116, O 84 (In2Zn)", "note": "Its form leaves a lasting rearrangement of the film.", "r²SCAN": 6.46, "LAK": 6.63, "HSE06": 6.55}], "agreement": {"margin": 0.02, "all methods": {"on_each_member's_sign": {"agree": 7, "disagree": 0}, "on_each_pair's_order": {"agree": 20, "disagree": 1}}, "LAK against r²SCAN": {"on_each_member's_sign": {"agree": 7, "disagree": 0}, "on_each_pair's_order": {"agree": 21, "disagree": 0}, "mean_difference": 0.254, "mean_absolute_difference_as_percent_of_the_mean_size": 4.5, "mean_absolute_difference_in_changes_between_members_as_percent_of_their_mean_size": 7.3}, "HSE06 against r²SCAN": {"on_each_member's_sign": {"agree": 7, "disagree": 0}, "on_each_pair's_order": {"agree": 20, "disagree": 1}, "mean_difference": 0.00143, "mean_absolute_difference_as_percent_of_the_mean_size": 0.9, "mean_absolute_difference_in_changes_between_members_as_percent_of_their_mean_size": 4.7}}}, {"quantity": "the size of ¹⁷O's C_Q at the most changed O within 4 Å at charge 0, in MHz", "methods_and_checks": ["Plane-wave PAW DFT in VASP 6.6.1, with the potentials In_d, Ga_d_GW, Zn, O and H, at 450 eV, in a periodic amorphous cell of about 72 metal atoms, made self-consistent at the one k-point (¼, ¼, ¼). Each run begins with a rough one in PBEsol, which in a charged cell gives a BRMIX warning, as it starts from neutral atoms. Every run is a single point at a structure that r²SCAN relaxed in our DFT code, in a cell that a learned potential had quenched. A defect's structure is a minimum from a search about one site. It needn't be the lowest there, nor its charge the stable one. The cell has one defect for about 100 O, and a uniform background cancels any charge. Its O are matched to the perfect film's by the least movement, which also names any vacant site, and a distance from the defect is from the nearest of that site and its H. r²SCAN and LAK are meta-GGAs, and HSE06 is a screened hybrid. A quadrupole coupling, as NMR sees it, is C_Q = eQV_zz/h, where V_zz is the largest principal value in size of the electric field gradient at the nucleus, with the atoms at rest and no spin. η is that tensor's asymmetry, from 0 to 1, and near 1 the sign of C_Q means little. Q is 2.85783 for ²H, −25.58 for ¹⁷O, 772 for ¹¹⁵In, 107 for ⁷¹Ga and 122 for ⁶⁷Zn, in mb (Pyykkö, Mol. Phys. 116, 1328, 2018), the last good to 8%. The cores are frozen, so their polarisation is left out. The atoms described are any H, any hydroxyl's O, the nearest metal to any H on metal and, where electrons are trapped, the nearby metal or pair of metals whose spheres gain most s electrons in r²SCAN. Beside an H, those must also match the metals that hold the electrons in our DFT code. If that leaves no O or no metal, the most changed one is added, which is that within 4 Å whose 1s level the defect moves most, up or down. In, Ga and Zn count as bonded to O within 2.65, 2.35 and 2.5 Å, and to H within 2.45, 2.2 and 2.25, and H to O within 1.3. Against PySCF's r²SCAN with all electrons in 11 small molecules, the gradients at In, Ga and Zn were on average 10 to 12% too small with the usual potentials, and 2 to 4% with semicore ones, which free the next s and p shells. With either they were about 4% too small at O, and 3% too large at H. In four cells of amorphous InGaZnO₄, semicore potentials raised In's by 10%, Ga's by 9% and Zn's by 4%. No value here is corrected for that. In five defects' cells with the usual potentials, a cutoff of 600 eV or four k-points moved an element's in r²SCAN by under 1% on average. No larger cell was tried, and no second code has repeated a film. Against seven measured couplings of Zn, Ga and O in crystalline oxides and hydroxides, r²SCAN's median miss was 20%, which misses our bar of 15%, LAK's 20% and HSE06's 18%. r²SCAN's were 20 to 26% too small at three Ga, 43% at the one Zn, and up to 17% too large at three O. With semicore potentials, which we tried afterwards, its median miss was 18%. We found none at In or H, or in a film."], "members": [{"member": "cell 1, site 141, O 73 (In4)", "r²SCAN": 1.94, "LAK": 1.74, "HSE06": 2.05}, {"member": "cell 2, site 77, O 168 (In2Ga)", "r²SCAN": 6.25, "LAK": 5.78, "HSE06": 6.52}, {"member": "cell 3, site 150, O 153 (In2Ga)", "r²SCAN": 3.84, "LAK": 3.66, "HSE06": 3.93}, {"member": "cell 4, site 117, O 89 (In3Zn)", "r²SCAN": 2.01, "LAK": 1.89, "HSE06": 2.11}, {"member": "cell 5, site 176, O 94 (In4)", "r²SCAN": 2.3, "LAK": 2.15, "HSE06": 2.44}, {"member": "cell 6, site 122, O 108 (In2Zn)", "note": "Its form leaves a lasting rearrangement of the film.", "r²SCAN": 4.7, "LAK": 4.37, "HSE06": 5.01}, {"member": "cell 7, site 116, O 139 (In2GaZn)", "note": "Its form leaves a lasting rearrangement of the film.", "r²SCAN": 1.8, "LAK": 1.64, "HSE06": 1.9}], "agreement": {"margin": 0.02, "all methods": {"on_each_member's_sign": {"agree": 7, "disagree": 0}, "on_each_pair's_order": {"agree": 21, "disagree": 0}}, "LAK against r²SCAN": {"on_each_member's_sign": {"agree": 7, "disagree": 0}, "on_each_pair's_order": {"agree": 21, "disagree": 0}, "mean_difference": -0.23, "mean_absolute_difference_as_percent_of_the_mean_size": 7.0, "mean_absolute_difference_in_changes_between_members_as_percent_of_their_mean_size": 7.0}, "HSE06 against r²SCAN": {"on_each_member's_sign": {"agree": 7, "disagree": 0}, "on_each_pair's_order": {"agree": 21, "disagree": 0}, "mean_difference": 0.16, "mean_absolute_difference_as_percent_of_the_mean_size": 4.9, "mean_absolute_difference_in_changes_between_members_as_percent_of_their_mean_size": 5.0}}}, {"quantity": "the size of ⁷¹Ga's C_Q at the nearest metal to an H on metal at charge +2, in MHz", "methods_and_checks": ["Plane-wave PAW DFT in VASP 6.6.1, with the potentials In_d, Ga_d_GW, Zn, O and H, at 450 eV, in a periodic amorphous cell of about 72 metal atoms, made self-consistent at the one k-point (¼, ¼, ¼). Each run begins with a rough one in PBEsol, which in a charged cell gives a BRMIX warning, as it starts from neutral atoms. Every run is a single point at a structure that r²SCAN relaxed in our DFT code, in a cell that a learned potential had quenched. A defect's structure is a minimum from a search about one site. It needn't be the lowest there, nor its charge the stable one. The cell has one defect for about 100 O, and a uniform background cancels any charge. Its O are matched to the perfect film's by the least movement, which also names any vacant site, and a distance from the defect is from the nearest of that site and its H. r²SCAN and LAK are meta-GGAs, and HSE06 is a screened hybrid. A quadrupole coupling, as NMR sees it, is C_Q = eQV_zz/h, where V_zz is the largest principal value in size of the electric field gradient at the nucleus, with the atoms at rest and no spin. η is that tensor's asymmetry, from 0 to 1, and near 1 the sign of C_Q means little. Q is 2.85783 for ²H, −25.58 for ¹⁷O, 772 for ¹¹⁵In, 107 for ⁷¹Ga and 122 for ⁶⁷Zn, in mb (Pyykkö, Mol. Phys. 116, 1328, 2018), the last good to 8%. The cores are frozen, so their polarisation is left out. The atoms described are any H, any hydroxyl's O, the nearest metal to any H on metal and, where electrons are trapped, the nearby metal or pair of metals whose spheres gain most s electrons in r²SCAN. Beside an H, those must also match the metals that hold the electrons in our DFT code. If that leaves no O or no metal, the most changed one is added, which is that within 4 Å whose 1s level the defect moves most, up or down. In, Ga and Zn count as bonded to O within 2.65, 2.35 and 2.5 Å, and to H within 2.45, 2.2 and 2.25, and H to O within 1.3. Against PySCF's r²SCAN with all electrons in 11 small molecules, the gradients at In, Ga and Zn were on average 10 to 12% too small with the usual potentials, and 2 to 4% with semicore ones, which free the next s and p shells. With either they were about 4% too small at O, and 3% too large at H. In four cells of amorphous InGaZnO₄, semicore potentials raised In's by 10%, Ga's by 9% and Zn's by 4%. No value here is corrected for that. In five defects' cells with the usual potentials, a cutoff of 600 eV or four k-points moved an element's in r²SCAN by under 1% on average. No larger cell was tried, and no second code has repeated a film. Against seven measured couplings of Zn, Ga and O in crystalline oxides and hydroxides, r²SCAN's median miss was 20%, which misses our bar of 15%, LAK's 20% and HSE06's 18%. r²SCAN's were 20 to 26% too small at three Ga, 43% at the one Zn, and up to 17% too large at three O. With semicore potentials, which we tried afterwards, its median miss was 18%. We found none at In or H, or in a film."], "members": [{"member": "cell 5, site 176, Ga 63 (3 O and 1 H)", "r²SCAN": 19.5, "LAK": 19.6, "HSE06": 20.8}, {"member": "cell 6, site 122, Ga 62 (3 O and 1 H)", "r²SCAN": 8.0, "LAK": 8.0, "HSE06": 8.4}, {"member": "cell 7, site 116, Ga 62 (4 O and 1 H)", "note": "Its form leaves a lasting rearrangement of the film.", "r²SCAN": 15.9, "LAK": 16.3, "HSE06": 16.3}], "agreement": {"margin": 0.2, "all methods": {"on_each_member's_sign": {"agree": 3, "disagree": 0}, "on_each_pair's_order": {"agree": 3, "disagree": 0}}, "LAK against r²SCAN": {"on_each_member's_sign": {"agree": 3, "disagree": 0}, "on_each_pair's_order": {"agree": 3, "disagree": 0}, "mean_difference": 0.167, "mean_absolute_difference_as_percent_of_the_mean_size": 1.2, "mean_absolute_difference_in_changes_between_members_as_percent_of_their_mean_size": 3.5}, "HSE06 against r²SCAN": {"on_each_member's_sign": {"agree": 3, "disagree": 0}, "on_each_pair's_order": {"agree": 3, "disagree": 0}, "mean_difference": 0.7, "mean_absolute_difference_as_percent_of_the_mean_size": 4.8, "mean_absolute_difference_in_changes_between_members_as_percent_of_their_mean_size": 7.8}}}, {"quantity": "the size of ⁷¹Ga's C_Q at the nearest metal to an H on metal at charge 0, in MHz", "methods_and_checks": ["Plane-wave PAW DFT in VASP 6.6.1, with the potentials In_d, Ga_d_GW, Zn, O and H, at 450 eV, in a periodic amorphous cell of about 72 metal atoms, made self-consistent at the one k-point (¼, ¼, ¼). Each run begins with a rough one in PBEsol, which in a charged cell gives a BRMIX warning, as it starts from neutral atoms. Every run is a single point at a structure that r²SCAN relaxed in our DFT code, in a cell that a learned potential had quenched. A defect's structure is a minimum from a search about one site. It needn't be the lowest there, nor its charge the stable one. The cell has one defect for about 100 O, and a uniform background cancels any charge. Its O are matched to the perfect film's by the least movement, which also names any vacant site, and a distance from the defect is from the nearest of that site and its H. r²SCAN and LAK are meta-GGAs, and HSE06 is a screened hybrid. A quadrupole coupling, as NMR sees it, is C_Q = eQV_zz/h, where V_zz is the largest principal value in size of the electric field gradient at the nucleus, with the atoms at rest and no spin. η is that tensor's asymmetry, from 0 to 1, and near 1 the sign of C_Q means little. Q is 2.85783 for ²H, −25.58 for ¹⁷O, 772 for ¹¹⁵In, 107 for ⁷¹Ga and 122 for ⁶⁷Zn, in mb (Pyykkö, Mol. Phys. 116, 1328, 2018), the last good to 8%. The cores are frozen, so their polarisation is left out. The atoms described are any H, any hydroxyl's O, the nearest metal to any H on metal and, where electrons are trapped, the nearby metal or pair of metals whose spheres gain most s electrons in r²SCAN. Beside an H, those must also match the metals that hold the electrons in our DFT code. If that leaves no O or no metal, the most changed one is added, which is that within 4 Å whose 1s level the defect moves most, up or down. In, Ga and Zn count as bonded to O within 2.65, 2.35 and 2.5 Å, and to H within 2.45, 2.2 and 2.25, and H to O within 1.3. Against PySCF's r²SCAN with all electrons in 11 small molecules, the gradients at In, Ga and Zn were on average 10 to 12% too small with the usual potentials, and 2 to 4% with semicore ones, which free the next s and p shells. With either they were about 4% too small at O, and 3% too large at H. In four cells of amorphous InGaZnO₄, semicore potentials raised In's by 10%, Ga's by 9% and Zn's by 4%. No value here is corrected for that. In five defects' cells with the usual potentials, a cutoff of 600 eV or four k-points moved an element's in r²SCAN by under 1% on average. No larger cell was tried, and no second code has repeated a film. Against seven measured couplings of Zn, Ga and O in crystalline oxides and hydroxides, r²SCAN's median miss was 20%, which misses our bar of 15%, LAK's 20% and HSE06's 18%. r²SCAN's were 20 to 26% too small at three Ga, 43% at the one Zn, and up to 17% too large at three O. With semicore potentials, which we tried afterwards, its median miss was 18%. We found none at In or H, or in a film."], "members": [{"member": "cell 6, site 122, Ga 62 (3 O and 1 H)", "note": "Its form leaves a lasting rearrangement of the film.", "r²SCAN": 9.3, "LAK": 9.3, "HSE06": 9.8}, {"member": "cell 7, site 116, Ga 62 (4 O and 1 H)", "note": "Its form leaves a lasting rearrangement of the film.", "r²SCAN": 17.9, "LAK": 18.1, "HSE06": 18.3}], "agreement": {"margin": 0.2, "all methods": {"on_each_member's_sign": {"agree": 2, "disagree": 0}, "on_each_pair's_order": {"agree": 1, "disagree": 0}}, "LAK against r²SCAN": {"on_each_member's_sign": {"agree": 2, "disagree": 0}, "on_each_pair's_order": {"agree": 1, "disagree": 0}, "mean_difference": 0.1, "mean_absolute_difference_as_percent_of_the_mean_size": 0.7, "mean_absolute_difference_in_changes_between_members_as_percent_of_their_mean_size": 2.3}, "HSE06 against r²SCAN": {"on_each_member's_sign": {"agree": 2, "disagree": 0}, "on_each_pair's_order": {"agree": 1, "disagree": 0}, "mean_difference": 0.45, "mean_absolute_difference_as_percent_of_the_mean_size": 3.3, "mean_absolute_difference_in_changes_between_members_as_percent_of_their_mean_size": 1.2}}}]}